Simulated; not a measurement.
{"formula": "Zr2TiRu3", "space_group": "P4/mmm", "property": "optical response and colour of a metal", "method": {"name": "r²SCAN", "program": "dft", "known_error": "In our tests on 21 metals, its reflectance near 633 nm missed the measured one by 4 percentage points in the median, but by 19 to 28 in copper, TiN and AuAl₂, and in an earlier test by 38 in VN."}, "notes": ["The spectrum is that of independent particles, without local fields or spin–orbit coupling. The free electrons' damping isn't calculated, but taken as 0.1 eV. The transitions between bands are smeared by 0.1 eV, and their lifetimes, which would smooth peaks and dips, are left out.", "A reflectance is a flat surface's at normal incidence, and the colour is that of its mirror reflection in daylight. They and ε are means over polarisations. The film is free-standing and has that mean ε, and the sunlight is AM1.5G. The sphere is far smaller than the wavelength, and a value for a range is a mean over photon energy.", "The lowest plasmon is taken as the first energy at which ε₁ rises through zero with an ε₂ under 2, or under 5 if that zero is sharp. The strongest peak of energy loss can lie far higher. Over 8 eV ε₁ often grazes zero, so the plasmon can be many eV wide, and another zero could have counted. Its energy hasn't been tested against measurement."], "values": {"unscreened_plasma_energy_of_free_electrons_eV": 4.59, "least_unscreened_plasma_energy_over_polarisations_eV": 4.47, "polarisation_of_plasmon_and_onset": "none, as they are those of the mean ε", "lowest_plasmon_eV": 11.83, "interband_onset_eV": null, "reflectance_percent": {"450 nm": 54, "550 nm": 55, "633 nm": 55, "650 nm": 55}, "permittivity_at_633_nm": {"ε1": 13, "ε2": 29}, "interband_ε2": {"0.5 eV": 24, "0.75 eV": 34, "1 eV": 26, "1.25 eV": 24, "1.5 eV": 24, "2 eV": 29, "3 eV": 28, "5 eV": 16}, "colour_CIELAB": {"L*": 79, "a*": 1, "b*": 0, "C*": 1}, "sunlight_absorbed_by_an_opaque_piece_percent": 44, "daylight_through_a_10_nm_film_percent": 16, "width_of_hyperbolic_range_eV": 0.0, "absorption_of_a_small_sphere_in_water_um2_per_um3": {"400 to 700 nm": 8.2, "700 to 1350 nm": 4.1}, "mean_interband_ε2_from_800_to_2500_nm": 27}, "structure": {"cell": {"a": 3.196, "c": 9.605}, "sites": [["Zr", "2g", 0, 0, 0.3282], ["Ti", "1a", 0, 0, 0], ["Ru", "1d", 0.5, 0.5, 0.5], ["Ru", "2h", 0.5, 0.5, 0.1554]], "relaxed_in": "r²SCAN", "starting_structure": "a calculated one from the Alexandria database"}, "ground_state": {"method": "r²SCAN", "program": "dft", "energy_above_hull_meV_per_atom": 37, "magnetic_order": "none"}, "notes_on_the_results": {"notes": ["The free electrons' plasma energy is 4.59 eV (4.6 across c and 4.5 along c). The mean ε₁ first rises through zero at 0.89 eV, but with an ε₂ of 31 that is too damped to count as a plasmon. The lowest zero that is sharp, or has little loss, is the plasmon at 11.83 eV.", "Up to 8 eV, the mean ε₂ of the transitions between bands has local peaks of 34 at 0.7 eV and 29 at 2.0 eV. It is already over 1 at 0.3 eV, the lowest energy that is looked at, so no onset is given. A clear window, in which it stays under 1 just above the plasmon, is looked for only where the plasmon lies under 5 eV.", "The absorption of a small sphere of it in water has no strong, clear peak between 0.5 and 5 eV, but rises to 31 μm² per μm³ by 5 eV. The sphere's plasmon needs ε₁ near −3.5 and a small ε₂.", "From 3.62 eV to 4.00 eV, ε₁ is negative for one polarisation and positive for another, and that is the widest of several such stretches. But to count as hyperbolic it has to be larger in size than ε₂ in both, and no such range is 0.05 eV wide. Within that stretch it comes nearest at 3.85 eV, where ε is −1.9 + 22i across c and 1.8 + 20i along c."]}, "run_times": {"this_property": ["r²SCAN single point with independent-particle optics (6 atoms, 588 k-points, 147-point k-mesh for the optics, 104 bands, k·p interpolation between the k-points): 64 s on 4 vCPUs (AMD EPYC)."]}}